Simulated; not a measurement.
{"material": "rutile TiO₂ with 2 Al for Ti and 1 O vacancy in 16 formula units, in the lowest arrangement found, as a (101) film at 0% biaxial strain", "wanted": "its permittivity, soft modes and gap, as a capacitor's dielectric", "series": ["rutile TiO₂ with 2 Al for Ti and 1 O vacancy in 16 formula units, in the lowest arrangement found, as a (hkl) film at 0% biaxial strain: the film's plane changes", "rutile TiO₂ with 2 Al for Ti and 1 O vacancy in 16 formula units, in the lowest arrangement found, as a (101) film under biaxial strain: the strain changes", "rutile TiO₂ with n times 2 Al for Ti and 1 O vacancy, in the lowest arrangement found, as a (101) film at 0% biaxial strain: the share changes"], "method": "Plane-wave PAW DFT in VASP 6.6.1 (a patched build, r10), at 0 K and without spin, in a neutral periodic cell, Ti₁₄Al₂O₃₁. It has a cutoff of 600 eV, mostly the GW potentials, a correction for Pulay stress, and 8 k-points, moved a quarter of a step off Γ. The learned potential PET-MAD relaxed all 44 distinct arrangements of the added and missing atoms, and the film keeps the stress-free cell's. It then searched for distortions from 33 shaken starts, and PBEsol relaxed its lowest 2 minima and went on from the lowest. The arrangements had two searches, of which the second and longer favoured symmetric ones, and replaced the first only if PBEsol put it 3 meV per formula unit lower. Each functional relaxed the atoms and the lattice itself, and went on downhill wherever a vibration at Γ was unstable, alone or with a strain, whose stiffness was taken from the learned potential. So only distortions with this cell's period were tried. The film is a bulk cell with no surfaces, which can stretch and shear out of its plane. Its strain is counted from the stress-free cell's lattice in the same functional, with the shear that its dopants' order gives it, and is positive in tension. Force constants are by central differences: along all 138 directions in PBEsol, and along the soft and polar ones (20 in r²SCAN+rVV10 and 23 in the LDA) in the others, with PBEsol's between the rest. Optical permittivities and Born charges are by perturbation theory, which VASP doesn't have for meta-GGAs. So each permittivity that is labelled r²SCAN+rVV10 has that functional's structure and forces, but PBEsol's optical part and Born charges on that structure. For fields of 1 MV/cm, the atoms are relaxed at fixed strain under the field's forces on their zero-field Born charges, with the symmetry that the field leaves. Gaps are on a finer mesh through Γ. A hybrid's is for the r²SCAN+rVV10 structure, as PBEsol's gap there plus the hybrid's change from it on a coarse mesh. The dielectric-dependent hybrid is PBE0 with its share of exact exchange set to 1 over PBEsol's mean optical permittivity there.", "definitions": "Permittivities are relative and at fixed strain, for one domain with classical ions at 0 K, and have no part from moving walls, hopping defects or carriers. a, b and c are the conventional axes of the ideal rutile structure, as this cell deforms them. Where it shears them, values along a, b and c are along the three perpendicular directions that lie nearest to them. A mean is a third of the trace. A numerical range is for every force constant being 0.1 eV/Å² stiffer or softer, and a permittivity is given as over a value where a direction that carries a dipole is too flat to resolve. The permittivity between two fields is the change in electric displacement over the change in field, each applied to the relaxed cell. An axis's soft mode is the lowest transverse vibration that gives at least a tenth of the ions' permittivity along it, or else the one that gives most. Where several give about a tenth, a slight change in the forces can change which that is. Even with no strain, a film's plane can split equal vibrations, and so their share. A negative frequency is an imaginary one. A polar distortion is one that allows a polarisation which the ions on their ideal sites wouldn't, and may be only a dopant's off-centring. Shifts are from the nearest ideal sites, less the anions' mean shift. Their polarisation has no part from the electrons, and includes that of the atoms that move around a dopant or vacancy, which isn't ferroelectricity. Space groups hold within 0.012 Å, and coordinations are Hoppe's effective ones. A cell's framework is the bonds of the cations on Ti's sites, up to 1.3 times each one's mean length. The cell counts as its phase while it keeps most of the ideal framework's bonds, gains few others, and keeps roughly its shape, so it may be tilted, distorted, or rebuilt around a dopant.", "known_errors": ["Against measurements, where the first method is judged by marks that were set beforehand. In these checks alone, a cell with any polar distortion counts as having a 1/ε of 0, since none of the measured crystals is ferroelectric.", "1/ε of rutile, anatase, SnO₂ and GeO₂ at room temperature, in r²SCAN+rVV10, PBEsol and the LDA: 7 values are off by a mean 27%, 31% and 21%, or with signs −23%, −31% and −19% (mark 20%). That misses.", "1/ε of rutile, titanates and BaZrO₃ under 50 K, in r²SCAN+rVV10, PBEsol and the LDA: 6 values are off by a mean 32%, 49% and 31%, or with signs −27%, −49% and −2.7% (mark 20%). That misses.", "1/ε between undoped oxides or their axes, in r²SCAN+rVV10, PBEsol and the LDA: 20 changes are off by 23%, 24% and 26% of their mean size (mark 50%); the sign is right in 20, 20 and 20 of 20 (mark 80%). That passes. Scored again afterwards, with each polar cell's own permittivity: 20 changes are off by 24%, 26% and 26% of their mean size; the sign is right in 20, 19 and 20 of 20.", "1/ε with doping or alloying, in rutile, perovskites and MgO, where Al in rutile has only a sign, in r²SCAN+rVV10, PBEsol and the LDA: 7 changes are off by 132%, 122% and 136% of their mean size (mark 50%); the sign is right in 8, 5 and 7 of 10 (mark 80%). That misses. Scored again afterwards, with each polar cell's own permittivity: 7 changes are off by 62%, 72% and 63% of their mean size; the sign is right in 8, 6 and 7 of 10.", "Anatase's soft mode under strain, with no measurement on strained rutile, in r²SCAN+rVV10, PBEsol and the LDA: 3 changes are off by 113%, 121% and 62% of their mean size (mark 50%); the sign is right in 3, 3 and 3 of 3 (mark 100%). That misses.", "SrTiO₃'s permittivity between ±1 MV/cm at room temperature, from a fit that is probably extrapolated, and which of two directions in rutile a field lowers more, in r²SCAN+rVV10, PBEsol and the LDA: 1 value is off by 39%, 54% and 17%, or with signs 39%, 54% and 17% (mark 30%); the sign is right in 1, 1 and 1 of 1 (mark 100%). That misses.", "Undoped oxides' soft modes at room temperature, in r²SCAN+rVV10, PBEsol and the LDA: 11 values are off by a mean 17%, 27% and 15%, or with signs −14%, −27% and −9% (mark 15%). That misses.", "Lattice constants from rutile to RuO₂, IrO₂ and SnO₂, in r²SCAN+rVV10, PBEsol and the LDA: 6 changes are off by 10%, 17% and 16% of their mean size (mark 20%); the sign is right in 6, 6 and 6 of 6 (mark 100%). That passes.", "Undoped oxides' lattice constants at room temperature, in r²SCAN+rVV10, PBEsol and the LDA: 12 values are off by a mean 0.2%, 0.3% and 1.2%, or with signs −0.2%, −0.3% and −1.2% (mark 0.5%). That passes.", "Undoped oxides' optical permittivity, which for the first method is PBEsol's on its structure, in r²SCAN+rVV10, PBEsol and the LDA: 7 values are off by a mean 15%, 16% and 15%, or with signs 15%, 16% and 15% (mark 10%). That misses.", "Undoped oxides' gaps, mostly optical ones, in HSE06, the dielectric-dependent hybrid, r²SCAN+rVV10, PBEsol and the LDA: 18 values are off by a mean 8%, 6%, 29%, 42% and 40%, or with signs −2.6%, 3.0%, −29%, −42% and −40% (mark 10%); 11 changes are off by 38%, 20%, 38%, 48% and 43% of their mean size (mark 50%); the sign is right in 10, 11, 10, 9 and 10 of 11 (mark 80%). That passes.", "Undoped rutile TiO₂ is much too soft here. Its permittivity in r²SCAN+rVV10 is about 270 along a and 440 along c, against a measured 90 and 167 at room temperature, and 115 and 251 at 4 K (Samara and Peercy). So it probably turns polar too readily with strain or dopants. In PBEsol even the stress-free crystal distorts, by its vibration at (½, ½, ¼), which the real one doesn't.", "A ferroelectric cell's permittivity is that of one frozen domain. So a dopant or strain that makes it more polar can lower it here, and yet raise it at room temperature, by bringing the Curie point nearer. No such permittivity has a check against measurements.", "A finer k-mesh moved a soft mode's force constant by up to 0.1 eV/Å² in rutile, anatase and SrTiO₃, which is about 3% of a permittivity of 100, and 30% of one of 1,000. Equivalent axes can differ by as much. Four cases were repeated whole on finer meshes, which moved their gaps by under 1%.", "In the first 63 repeats in Quantum ESPRESSO, with other potentials, PBEsol's 1/ε differed by a median 3%. Soft crystals differed more: KTaO₃'s permittivity was about 330 here and 2,500 there, and BaO's 109 and 75.", "A doped cell is one arrangement, and not an average over them. So the arrangement, and the cell's shape, can decide the sign of a change, and of a trend with the share.", "The learned potential slightly favours polar forms. Of the first 135 cells that were searched again from another seed, two ended lower, by 1 and 4 meV per formula unit. "], "doubts": ["Some of these results are doubtful; see the notes after them."], "static_permittivity_normal_to_the_film": {"r²SCAN+rVV10": 680, "PBEsol": 252, "LDA": 328}, "static_permittivity_along_a_b_c": {"r²SCAN+rVV10": [95.4, 95.4, 920], "PBEsol": [115, 115, 284], "LDA": [81.1, 81.3, 431]}, "mean_static_permittivity": {"r²SCAN+rVV10": 372, "PBEsol": 171, "LDA": 198}, "principal_static_permittivities": {"r²SCAN+rVV10": [63.1, 128, 920], "PBEsol": [71.2, 153, 290], "LDA": [60.1, 102, 431]}, "optical_permittivity_along_a_b_c": {"PBEsol on the r²SCAN+rVV10 structure": [6.22, 6.22, 7.68], "PBEsol": [6.16, 6.16, 7.56], "LDA": [6.27, 6.27, 7.71]}, "normal to the film": {"static_permittivity's_numerical_range": {"r²SCAN+rVV10": [470, 1390], "PBEsol": [225, 287], "LDA": [282, 398]}, "permittivity_between_fields_of_±1_MV_per_cm": {"r²SCAN+rVV10": 187, "PBEsol": 235, "LDA": 175}, "polarisation_gained_in_each_field_uC_per_cm2": {"r²SCAN+rVV10": [17.0, 16.01], "PBEsol": [10.89, 30.52], "LDA": [15.54, 15.23]}, "energy_stored_in_each_field_J_per_cm3": {"r²SCAN+rVV10": [6.03, 5.69], "PBEsol": [4.54, 4.51], "LDA": [6.13, 6.0]}}, "soft_mode_along_a_b_c_per_cm": {"r²SCAN+rVV10": [80, 80, 34], "PBEsol": [65, 65, 65], "LDA": [84, 84, 56]}, "its_share_of_the_ions'_permittivity": {"r²SCAN+rVV10": [0.47, 0.47, 0.83], "PBEsol": [0.25, 0.25, 0.43], "LDA": [0.38, 0.38, 0.7]}, "the_cell's_lowest_and_highest_optical_vibration_per_cm": {"PBEsol": [65, 883]}, "gap_eV": {"r²SCAN+rVV10": 2.31, "PBEsol": 2.01, "LDA": 1.93, "HSE06": 3.51, "dielectric-dependent hybrid": 3.3}, "dielectric-dependent_hybrid's_share_of_exact_exchange": 0.149, "space_group": {"r²SCAN+rVV10": "Fmm2, whose arrangement is itself polar", "PBEsol": "Cm, whose arrangement is itself polar", "LDA": "Fmm2, whose arrangement is itself polar"}, "a_b_c_A": {"r²SCAN+rVV10": [4.569, 4.568, 2.941], "PBEsol": [4.58, 4.58, 2.933], "LDA": [4.536, 4.536, 2.912]}, "angles_deg": {"r²SCAN+rVV10": [90.0, 90.0, 88.9], "PBEsol": [90.0, 90.0, 88.9], "LDA": [90.0, 90.0, 88.9]}, "volume_per_formula_unit_A3": {"r²SCAN+rVV10": 30.68, "PBEsol": 30.76, "LDA": 29.96}, "mean_polar_shift_of_Ti_along_a_b_c_A": {"r²SCAN+rVV10": [0.034, 0.034, 0.0], "PBEsol": [0.036, 0.036, 0.035], "LDA": [0.034, 0.034, 0.0]}, "polarisation_of_the_ions'_shifts_by_formal_charges_uC_per_cm2": {"r²SCAN+rVV10": 7.6, "PBEsol": 10.4, "LDA": 7.9}, "as_a_film": {"normal_along_a_b_c": [0.54, -0.01, 0.84], "mean_stress_in_the_plane_GPa": {"r²SCAN+rVV10": 0.0, "PBEsol": 0.0, "LDA": 0.0}, "energy_over_the_stress-free_cell_meV_per_formula_unit": {"r²SCAN+rVV10": 0.0, "PBEsol": 0.0, "LDA": 0.0}}, "what_explains_them_in_r²SCAN+rVV10": {"by_element": {"Al": {"mean_bond_A": 1.901, "shortest_bond_A": 1.865, "coordination": 5.9, "largest_shift_A": 0.07, "mean_PBEsol_born_charge_along_a_b_c_e": [3.92, 3.92, 3.47]}, "Ti": {"mean_bond_A": 1.936, "shortest_bond_A": 1.752, "coordination": 5.6, "largest_shift_A": 0.39, "mean_PBEsol_born_charge_along_a_b_c_e": [5.5, 5.5, 7.12]}, "O": {"largest_shift_A": 0.18, "mean_PBEsol_born_charge_along_a_b_c_e": [-2.73, -2.73, -3.44]}}, "framework's_bonds": {"ideal": 93, "lost": 0, "new": 0}, "cations_on_the_sites_beside_each_anion_vacancy": ["Ti Ti Ti"], "valence_edge": {"over_the_mean_potential_at_the_oxygen_cores_eV": 122.74, "elements'_shares": {"O": 0.98}}, "conduction_edge": {"over_the_mean_potential_at_the_oxygen_cores_eV": 125.05, "elements'_shares": {"Ti": 0.95, "O": 0.05}}}, "changes": {"from": "rutile TiO₂ with 2 Al for Ti and 1 O vacancy in 16 formula units, in the lowest arrangement found, stress-free", "1000 over the mean static permittivity": {"r²SCAN+rVV10": 0.1, "PBEsol": 0.0, "LDA": 0.1, "methods_agree_on_the_sign": "too close to tell"}, "the gap, in eV": {"r²SCAN+rVV10": 0.0, "PBEsol": 0.0, "LDA": 0.0, "HSE06": 0.0, "dielectric-dependent hybrid": 0.0, "methods_agree_on_the_sign": "too close to tell"}}, "r²SCAN+rVV10_structure": {"cell_A": [[4.612, 4.612, 5.882], [4.612, 4.612, -5.882], [-4.525, 4.525, -5.881]], "fractional_positions": {"Al": "0.1236 0.3660 0.0000; 0.3660 0.1236 0.0000", "Ti": "0.0096 0.0096 0.0000; 0.1209 0.8741 0.4964; 0.0017 0.4909 0.5107; 0.3704 0.6245 0.4964; 0.2465 0.2465 0.5000; 0.6245 0.3705 0.5036; 0.4910 0.0016 0.4893; 0.8740 0.1209 0.5036; 0.2711 0.7618 0.0000; 0.6313 0.9168 0.0000; 0.4721 0.4721 0.0000; 0.9167 0.6313 0.0000; 0.7618 0.2711 0.0000; 0.7465 0.7465 0.5000", "O": "0.0955 0.0955 0.5000; 0.2219 0.2732 0.6990; 0.4726 0.0198 0.7020; 0.0197 0.4726 0.2980; 0.1161 0.5888 0.0000; 0.2732 0.2219 0.3010; 0.1499 0.1499 0.0000; 0.3369 0.3369 0.0000; 0.5888 0.1161 0.0000; 0.0278 0.9672 0.8064; 0.2901 0.7223 0.8068; 0.1512 0.6494 0.5018; 0.3415 0.8493 0.4922; 0.5291 0.4833 0.8068; 0.2214 0.7736 0.1936; 0.4002 0.4002 0.5000; 0.5955 0.5955 0.5000; 0.7736 0.2214 0.8064; 0.4833 0.5291 0.1932; 0.6494 0.1512 0.4982; 0.8493 0.3415 0.5078; 0.7223 0.2901 0.1932; 0.9672 0.0278 0.1936; 0.7217 0.7707 0.7020; 0.9723 0.5229 0.6990; 0.5229 0.9723 0.3010; 0.4045 0.9102 0.0000; 0.7707 0.7217 0.2980; 0.8408 0.8408 0.0000; 0.9101 0.4045 0.0000; 0.9002 0.9002 0.5000"}}, "notes_on_the_results": {"doubts": ["In r²SCAN+rVV10 a vibration that carries a dipole is so soft that the static permittivity normal to the film is uncertain by more than 20%.", "The functionals end in different space groups, which adds to their differences.", "The dopants have one of several orientations to the film, the same at every strain. In the stress-free cell, PBEsol's permittivity is 254 normal to this plane, and 218 to 254 over the planes that are equivalent without dopants or distortions.", "In PBEsol a field of 1 MV/cm seems to switch the cell to another polarisation or form, which may even lie slightly lower, so the permittivity between the fields includes that jump, and may not be reversible.", "In r²SCAN+rVV10, PBEsol and the LDA the cell is polar, so its permittivity may be a frozen ferroelectric's, and far from that at room temperature."]}, "run_times": ["a search with the learned potential PET-MAD, 2 runs (47 atoms): 137 to 302 s each on 16 vCPUs (AMD EPYC, Intel Xeon).", "a search with the learned potential PET-MAD (47 atoms): 489 s on 32 vCPUs (AMD EPYC).", "PBEsol relaxation in VASP, 8 runs (47 atoms): 439 to 1,034 s each on 32 vCPUs (AMD EPYC, Intel Xeon).", "PBEsol forces on displaced atoms in VASP, 36 runs (47 atoms): 895 to 3,142 s each on 32 vCPUs (AMD EPYC, Intel Xeon).", "r²SCAN+rVV10 relaxation in VASP, 5 runs (47 atoms): 1,086 to 1,825 s each on 32 vCPUs (AMD EPYC).", "PBEsol permittivity and Born charges by perturbation theory in VASP, 3 runs (47 atoms): 2,340 to 4,740 s each on 32 vCPUs (AMD EPYC, Intel Xeon).", "r²SCAN+rVV10 forces on displaced atoms in VASP, 19 runs (47 atoms): 873 to 1,840 s each on 32 vCPUs (AMD EPYC, Intel Xeon).", "r²SCAN+rVV10 relaxation under constant forces in VASP, 6 runs (47 atoms): 1,227 to 2,554 s each on 32 vCPUs (AMD EPYC).", "r²SCAN+rVV10 levels on a fine mesh in VASP (47 atoms): 1,250 s on 32 vCPUs (AMD EPYC).", "PBEsol relaxation under constant forces in VASP, 2 runs (47 atoms): 472 to 1,144 s each on 32 vCPUs (Intel Xeon).", "PBEsol levels on a fine mesh in VASP, 3 runs (47 atoms): 510 to 1,015 s each on 32 vCPUs (AMD EPYC).", "LDA relaxation in VASP, 2 runs (47 atoms): 522 to 993 s each on 32 vCPUs (AMD EPYC, Intel Xeon).", "LDA forces on displaced atoms in VASP, 10 runs (47 atoms): 288 to 2,222 s each on 32 vCPUs (AMD EPYC, Intel Xeon).", "LDA permittivity and Born charges by perturbation theory in VASP (47 atoms): 2,366 s on 32 vCPUs (AMD EPYC).", "LDA relaxation under constant forces in VASP, 2 runs (47 atoms): 514 to 1,194 s each on 32 vCPUs (AMD EPYC, Intel Xeon).", "LDA levels on a fine mesh in VASP (47 atoms): 430 s on 32 vCPUs (Intel Xeon).", "HSE06 single point in VASP, 2 runs (47 atoms): 1,633 to 1,965 s each on 32 vCPUs (AMD EPYC).", "dielectric-dependent hybrid single point in VASP (47 atoms): 1,370 s on 32 vCPUs (Intel Xeon)."]}